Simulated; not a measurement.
{"formula": "Nd2ONCl", "space_group": "P3m1", "property": "electric field gradients and quadrupole couplings", "method": {"name": "r²SCAN", "program": "our DFT code", "known_error": "In our tests on 74 crystals, 83 quadrupole couplings of various elements lay typically 10% from the measured ones, and within 25% four times in five, though small ones can be far off."}, "notes": ["The gradients are for atoms at rest. Vzz is the tensor's principal value of largest size. A coupling is the size of eQVzz/h, for the isotope's tabulated quadrupole moment Q (Stone, IAEA, INDC(NDS)-0833, 2021). A site's number counts its element's sites in the structure's order.", "Any hyperfine field from the 4f moments of Nd is left out.", "The remaining notes are on the crystal's structure and ground state.", "Nd is calculated as trivalent, with its 4f electrons held in the core, so their moment and levels are left out. Its PAW file is pslibrary's, regenerated with an added f projector that was set by agreement with VASP.", "The gap in r²SCAN is usually too narrow, but the 4f levels that are left out, above all Pr's and Tb's, can really lie inside a wide gap, and make the real one narrower still."], "structure": {"cell": {"a": 4.006, "c": 7.144}, "sites": [["Nd", "1a", 0, 0, 0], ["Nd", "1b", "1/3", "2/3", 0.3901], ["O", "1a", 0, 0, 0.3428], ["N", "1b", "1/3", "2/3", 0.0707], ["Cl", "1c", "2/3", "1/3", 0.6857]], "relaxed_in": "r²SCAN", "starting_structure": "a calculated one from the Alexandria database"}, "values": {"sites": {"Nd1": {"Vzz_1e21_V_per_m2": null}, "Nd2": {"Vzz_1e21_V_per_m2": null}, "O": {"Vzz_1e21_V_per_m2": -0.42, "asymmetry": 0.0, "isotope": "17O", "quadrupole_coupling_size_MHz": 0.263, "highest_NQR_line_MHz": 0.079}, "N": {"Vzz_1e21_V_per_m2": -0.74, "asymmetry": 0.0, "isotope": "14N", "quadrupole_coupling_size_MHz": 0.363, "highest_NQR_line_MHz": 0.273}, "Cl": {"Vzz_1e21_V_per_m2": 1.82, "asymmetry": 0.0, "Vzz_axis": "along c", "isotope": "35Cl", "quadrupole_coupling_size_MHz": 3.6, "highest_NQR_line_MHz": 1.8}}}, "ground_state": {"method": "r²SCAN", "program": "our DFT code", "energy_above_hull_meV_per_atom": 0, "magnetic_order_without_4f_moments": "none"}, "notes_on_the_results": {"notes": ["In 10²¹ V/m², Vzz comes out as +17.4 (asymmetry 0.00) at Nd1 and +4.44 (asymmetry 0.00) at Nd2. That isn't given as a value, since the 4f electrons are frozen as a round shell, which leaves out their own gradient.", "By Löwdin's projections, Cl's p orbital along the axis of Vzz holds 1.80 electrons, and the two across it 1.85 each on average. These counts move charge from anions to cations, so they compare only between sites with like neighbours, and to about 0.03 electron. In our tests an imbalance of under 0.2 electron followed the gradient poorly."]}, "run_times": {"this_property": ["Our DFT code, r²SCAN single point with electric field gradients (5 atoms, 450 k-points): 13 s on 4 vCPUs (Intel Xeon).", "Our DFT code, r²SCAN single point (5 atoms, 450 k-points): 17 s on 4 vCPUs (Intel Xeon).", "Together these used 2.0 vCPU-minutes."]}}